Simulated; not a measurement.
{"formula": "Na2(BF4)F", "space_group": "I4_1/amd", "property": "refractive index and optical absorption", "method": {"name": "r²SCAN by independent particles, moved to HSE06's gap, without excitons, local fields, phonons or spin–orbit coupling", "program": "dft", "known_error": "In our tests on 54 crystals with direct gaps over 1.2 eV, it missed the refractive index measured below the gap by 3% on average, while Abbe numbers were about a quarter too high, and absorption near the edge was often only half the measured."}, "notes": ["The onsets rest on HSE06's gap, which is too narrow in such halides, and leave out excitons, which lower a real edge and so take back part of that error. In our tests on five, that gap lay from 1.5 eV under the measured edge of absorption to 0.3 above it.", "The remaining notes are on the crystal's structure and ground state.", "The gap of a halide in r²SCAN is typically 25 to 35% too narrow, by our tests."], "structure": {"origin_choice": 2, "cell": {"a": 5.742, "c": 12.854}, "sites": [["Na", "8c", 0, 0, 0], ["B", "4b", 0, 0.25, 0.375], ["F", "4a", 0, 0.75, 0.125], ["F", "16h", 0, 0.0494, 0.3125]], "relaxed_in": "r²SCAN", "starting_structure": "a calculated one, made by putting other elements into a structure from the Materials Project or the Crystallography Open Database and relaxing it with the learned potential PET-OMat"}, "values": {"refractive_index_at_long_wavelengths": 1.29, "electronic_permittivity": 1.67, "refractive_index_at_589_nm": 1.29, "refractive_index_at_589_nm_by_polarisation": {"across c": 1.3, "along c": 1.29}, "birefringence_at_long_wavelengths": 0.008, "birefringence_at_589_nm": 0.008, "abbe_number": 130, "onset_of_direct_absorption_at_1_per_μm_eV": 8.71, "onset_above_band_gap_eV": 0.04, "onset_of_direct_absorption_at_10_per_μm_eV": 11.12, "direct_absorption_at_589_nm_per_μm": 0, "efficiency_of_an_ideal_solar_cell_0.5_μm_thick_by_direct_absorption_percent": 0.0}, "ground_state": {"method": "r²SCAN", "program": "dft", "energy_above_hull_meV_per_atom": 43, "magnetic_order": "none"}, "notes_on_the_results": {"notes": ["Every transition is moved up by 1.37 eV, which makes the least direct gap 8.66 eV, as in HSE06. That is also its band gap.", "The transition across r²SCAN's least direct gap, at Γ, is allowed: its Kane energy 2|p|²/m is 1.26 eV, as a mean over polarisations (1.9 across c and 0.00 along c). That is summed over the 2 transitions within about 0.03 eV of the lowest.", "Some polarisation reaches 1 per μm at 8.69 eV, and at 8.82 eV all of them do, a spread of 0.14 eV. By axis, it is first reached at 8.69 eV across c and 8.82 eV along c.", "Up to 16 eV, the mean ε₂, smoothed by 0.1 eV, has a peak of 0.69 at 14.1 eV."]}, "run_times": {"this_property": ["HSE06 single point with band energies (16 atoms, 32 k-points, bands at 3 k-points): 16 s on 16 vCPUs (Intel Xeon).", "r²SCAN single point with independent-particle optics (16 atoms, 75 k-points, 109 bands, k·p interpolation between the k-points): 53 s on 4 vCPUs (Intel Xeon).", "r²SCAN single point with independent-particle optics (16 atoms, 75 k-points, 1 k-point for the optics, 36 empty bands): 11 s on 4 vCPUs (Intel Xeon).", "Together these used 8.5 vCPU-minutes."]}}